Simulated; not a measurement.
{"formula": "La2CoAlO6", "space_group": "R-3", "property": "lattice thermal conductivity", "of": {"temperature_K": 300}, "method": {"name": "the phonons' Boltzmann equation with three-phonon, four-phonon and isotope scattering, and wave-like tunnelling between branches, on forces from r²SCAN+U", "program": "The DFT code, phono3py 4.13 and FourPhonon 1.3, with our own scripts for the force constants", "known_error": "In our test of r²SCAN near 300 K on 44 crystals that are bonded in three dimensions, it lay typically 13% above single crystals' measured values and 50% above polycrystals', and one in ten was off by a factor of 2."}, "notes": ["The crystal is taken as perfectly ordered, and any mixing of its elements on one kind of site, as in a solid solution, would usually lower the conductivity, and greatly if their masses differ widely.", "The conductivity is a mean over directions, for the perfect lattice as it is at 0 K, whether or not that survives to this temperature.", "The force constants were fitted to the forces in 142 randomly displaced supercells, with Born charges found by perturbation theory with r²SCAN+U.", "The strongest bonds set the cubic forces' share, which says little of a loosely held atom.", "The carriers' medians are weighted by the heat that each mode carries, and that of the free path needn't be the product of the other two. These medians follow whichever modes still carry the heat, so more scattering can raise them.", "Branches are counted from the lowest at each wavevector.", "The phonons' mesh has 1,215 wavevectors, and a listed mode's share of the heat is that of all its equivalent wavevectors together. The modes nearest Γ also stand for the longer waves that the mesh misses, so their shares, and those of the lowest frequencies, depend on the mesh.", "Tunnelling between branches is in the conductivity, and is left out of the shares of the heat and of the medians.", "Wavevectors q are in the reciprocal axes of the conventional cell.", "The remaining notes are on the crystal's structure and ground state.", "In a compound of low-spin Fe, Co or Ni without moments, the gap in r²SCAN+U can be too wide as well as too narrow."], "caution": "The crystal's structure or ground state is in some doubt; see the notes after the results.", "values": {"conductivity_W_per_m_K": 5.6, "conductivity_by_axis_W_per_m_K": {"a": 5.0, "b": 5.0, "c": 6.7}, "isotopically_pure_conductivity_W_per_m_K": 5.6, "conductivity_in_100_nm_grains_W_per_m_K": 4.8, "conductivity_by_axis_within_one_100_nm_grain_W_per_m_K": {"a": 4.3, "b": 4.3, "c": 5.7}, "frequency_below_which_heat_is_carried_in_100_nm_grains_cm-1": {"50%": 134, "90%": 380}, "percent_of_heat_by_the_lowest_three_branches_in_100_nm_grains": 45, "lattice_thermal_diffusivity_mm2_per_s": 1.9, "isochoric_heat_capacity_MJ_per_m3_K": 2.91, "heat_carriers": {"median_free_path_nm": 4.1, "median_speed_km_per_s": 2.9, "median_lifetime_ps": 2.4, "percent_of_heat_capacity_that_carries_half_the_heat": 5.7}, "frequency_below_which_heat_is_carried_cm-1": {"50%": 112, "90%": 369}, "percent_of_heat_by_frequency_cm-1": {"0 to 50": 14, "50 to 100": 32, "100 to 150": 13, "150 to 200": 7, "200 to 250": 10, "250 to 300": 8, "300 to 350": 5, "350 to 400": 6, "400 to 450": 3, "over 450": 3}, "percent_of_heat_by_branch": {"1": 16, "2": 21, "3": 16, "4": 3, "5": 2, "6": 2, "7 to 30": 41}, "modes_that_carry_the_most_heat": [{"branch": 3, "at": "q = (1/9, 0, 1/5)", "equivalent_wavevectors": 6, "frequency_cm-1": 67, "speed_km_per_s": 6.5, "lifetime_ps": 14, "percent_of_heat": 3.8}, {"branch": 3, "at": "q = (0, 0, 1/5)", "equivalent_wavevectors": 2, "frequency_cm-1": 38, "speed_km_per_s": 7.3, "lifetime_ps": 26, "percent_of_heat": 2.1}, {"branch": 2, "at": "q = (1/9, 0, 0)", "equivalent_wavevectors": 6, "frequency_cm-1": 32, "speed_km_per_s": 4.3, "lifetime_ps": 14, "percent_of_heat": 2.0}, {"branch": 2, "at": "q = (0, 1/9, 1/5)", "equivalent_wavevectors": 6, "frequency_cm-1": 39, "speed_km_per_s": 4.0, "lifetime_ps": 19, "percent_of_heat": 1.9}, {"branch": 1, "at": "q = (1/9, 0, 0)", "equivalent_wavevectors": 6, "frequency_cm-1": 28, "speed_km_per_s": 4.2, "lifetime_ps": 13, "percent_of_heat": 1.9}, {"branch": 2, "at": "q = (1/9, 0, 1/5)", "equivalent_wavevectors": 6, "frequency_cm-1": 37, "speed_km_per_s": 3.9, "lifetime_ps": 13, "percent_of_heat": 1.3}, {"branch": 3, "at": "q = (1/9, 0, 2/5)", "equivalent_wavevectors": 6, "frequency_cm-1": 90, "speed_km_per_s": 6.0, "lifetime_ps": 7.0, "percent_of_heat": 1.2}, {"branch": 2, "at": "q = (0, 1/9, 2/5)", "equivalent_wavevectors": 6, "frequency_cm-1": 54, "speed_km_per_s": 3.7, "lifetime_ps": 13, "percent_of_heat": 0.9}], "heat_capacity_weighted_anharmonic_linewidth_percent_of_frequency": 2.2, "cubic_forces_at_classical_thermal_displacements_percent_of_harmonic": 13, "four_phonon_percent_of_heat_carrying_phonons_scattering": 10, "tunnelling_percent_of_conductivity": 9}, "structure": {"cell": {"a": 5.379, "c": 13.082}, "sites": [["La", "6c", 0, 0, 0.2498], ["Co", "3a", 0, 0, 0], ["Al", "3b", 0, 0, 0.5], ["O", "18f", 0.002, 0.4641, 0.2495]], "relaxed_in": "r²SCAN+U (U = 2.3 eV on Co)", "starting_structure": "a calculated one from the Alexandria database"}, "ground_state": {"method": "r²SCAN+U", "program": "dft", "energy_above_hull_meV_per_atom": 0, "magnetic_order": "none"}, "notes_on_the_results": {"notes": ["The conductivity would be 11% higher without four-phonon scattering, and 3% lower in the relaxation-time approximation.", "Our own correction for the longest sound waves, which phono3py's mesh samples poorly, gives 6% of the conductivity.", "The grains' walls are taken to scatter every phonon. The conductivity in grains includes 0.50 W/(m K) of tunnelling, which was calculated again with the walls' scattering added to the modes' widths. The values by axis within one grain include tunnelling.", "Tunnelling isn't calculated again for the mean values without four-phonon scattering and with one isotope of each element, but is held at 0.50 W/(m K).", "By the fitted force constants, the lowest optical mode at Γ is 52 cm⁻¹, with 96% of its kinetic energy on O; and the lowest mode of the waves that double the cell, at q = (0, 1/2, 1), is 81 cm⁻¹, with 72% of its kinetic energy on La and 28% on O. A mode can be low because its atoms are heavy, so these shares needn't show which atom is held most loosely.", "A separate calculation of its harmonic spectrum, by frozen waves, found no imaginary mode at its own wavevectors.", "The remaining notes are on the crystal's structure and ground state.", "In its magnetic order, a distortion shifts atoms by up to 0.02 Å, which is averaged out in the structure that is given."]}, "run_times": {"this_property": ["Drawing of randomly displaced supercells: 2 s on 4 vCPUs (AMD EPYC).", "r²SCAN+U single point, 144 runs: from 11 s (30 atoms, 12 k-points) to 30 s (50 atoms, 9 k-points) on 4 vCPUs, summing to 48 min.", "r²SCAN+U single point, 2 runs (50 atoms, 16 k-points): 13 s each on 16 vCPUs (AMD EPYC).", "r²SCAN+U DFPT permittivity and Born charges with their ground state (10 atoms, 5×5×5 k-mesh, further k-points of its own for the field's response): 19 s on 16 vCPUs (AMD EPYC).", "phono3py and FourPhonon, phonon Boltzmann transport with three-phonon scattering and randomly sampled four-phonon processes, after a fit of force constants to given forces (10 atoms, 1,215 three-phonon q-points): 5.9 min on 16 vCPUs (Intel Xeon).", "Together these used 5.0 vCPU-hours."]}}